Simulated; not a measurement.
{"formula": "Cs8SI3Cl3", "space_group": "R-3m", "property": "orbital make-up of the electronic states", "method": {"name": "r²SCAN+rVV10, with Löwdin's projections of the states", "program": "our DFT code", "known_error": "In our tests on 61 crystals, our DFT code and VASP agreed within 0.05 eV on a centre and 1 point on a share nine times in ten, but another choice of orbitals often changes a share by 10 to 60% of itself, and typically moves a centre by 0.1 eV, or by 0.3 for an early metal's d and 0.7 for a metal's p."}, "notes": ["Our DFT code projects the states on free atoms' orbitals, made orthogonal by Löwdin's method, and our own script averages over energy, so counts and shares are approximate.", "A shell's centre is the mean energy of the middle 80% of its filled states, over all its element's atoms, and its marks are the means around their 10% and 90% points. Its count includes its share of the bonds, so a formally empty shell has one too.", "Energies are from the valence-band top, and states are counted down to −17 eV. A shell may have gaps between its marks, so its centre is a mean and needn't be a level. Weight in a distant band can pull a mark far out, and the centre too.", "The shares of the highest filled and the lowest empty state are means over any states that are degenerate with them. Those within 0.3 eV can differ, since a flatter band nearby can outweigh that state.", "The empty d shell of Cs isn't projected on, so the other atoms' shares take in part of that weight.", "These states are calculated without spin–orbit coupling, which would split Cs 5p and I 5p.", "The remaining notes are on the crystal's structure and ground state.", "The gap in r²SCAN+rVV10 is typically 20 to 30% too narrow, by our tests."], "caution": "Some of these results are doubtful; see the notes after them.", "values": {"filled_shells": {"Cs 5p": {"electrons_per_atom": 6.0, "centre_eV": -8.41, "lower_mark_eV": -8.6, "upper_mark_eV": -8.2}, "S 3p": {"electrons_per_atom": 5.4, "centre_eV": -0.05, "lower_mark_eV": -0.1, "upper_mark_eV": 0.0}, "I 5p": {"electrons_per_atom": 5.8, "centre_eV": -1.98, "lower_mark_eV": -2.2, "upper_mark_eV": -1.7}, "Cl 3p": {"electrons_per_atom": 5.8, "centre_eV": -2.91, "lower_mark_eV": -3.0, "upper_mark_eV": -2.8}}, "shares_within_0.3_eV_of_the_valence_band_top_percent": {"S 3p": 88, "the rest": 11}, "shares_within_0.3_eV_of_the_conduction_band_bottom_percent": {"S 3p": 2, "I 5p": 1, "the rest": 97}, "shares_of_the_highest_filled_state_percent": {"S 3p": 90, "I 5p": 1, "the rest": 10}, "shares_of_the_lowest_empty_state_percent": {"the rest": 100}}, "structure": {"cell": {"a": 10.086, "c": 26.406}, "sites": [["Cs", "6c", 0, 0, 0.2601], ["Cs", "18h", 0.1583, 0.8417, 0.0695], ["S", "3a", 0, 0, 0], ["I", "9d", 0.5, 0, 0.5], ["Cl", "9e", 0.5, 0, 0]], "relaxed_in": "r²SCAN+rVV10", "starting_structure": "a calculated one from the Alexandria database"}, "ground_state": {"method": "r²SCAN+rVV10", "program": "our DFT code", "energy_above_hull_meV_per_atom": 71, "magnetic_order": "none"}, "notes_on_the_results": {"notes": ["The highest energy at which Cs 5p holds most of the states is −7.89 eV, and the next band begins 4.80 eV above that.", "The rest of the states lies in shells that aren't named, such as most elements' outer s, or in no orbital, as between the atoms. At the conduction-band bottom it is so large that the named shells are a poor description. Most metals' empty p shells aren't projected on, so their neighbours' counts and shares take in part of that weight."]}, "run_times": {"this_property": ["Our DFT code, r²SCAN+rVV10 single point with density of states (15 atoms, 3×3×3 k-mesh, 7×7×7 k-mesh for the density of states): 34 s on 16 vCPUs (Intel Xeon)."]}}